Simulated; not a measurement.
{"formula": "AgTlAt2", "space_group": "I4/mcm", "property": "effective masses", "method": {"name": "r²SCAN+rVV10 without spin–orbit coupling or phonons, as the bare bands' conductivity masses, averaged over each edge's carriers at 300 K", "program": "The DFT code and BoltzTraP2 26.3.1", "known_error": "Without spin–orbit coupling, masses in compounds of Tl, Pb, Bi, Po or At can be far off, and in our tests on two lead chalcogenides were about four times the measured ones or more."}, "notes": ["A carrier's mass is the harmonic mean over directions.", "The distance to the next band is the least at one k-point, among the states within 0.1 eV of the edge.", "A density-of-states mass gives the effective density of states at 300 K, and can lie under the conductivity mass where a band isn't parabolic.", "Spin–orbit coupling on its heavy atoms can change the masses markedly.", "Coordinates of k are in the reciprocal axes of the conventional cell.", "The remaining notes are on the crystal's structure and ground state.", "Nearly all the compounds of At from which the hull is built are copies of like elements' compounds, so a missing competing phase is likelier than usual.", "Spin–orbit coupling, left out unless a result names it, is strong in At. In our r²SCAN tests it raised four astatides' formation energies by 0.2 eV per At atom, lowered KAtF₄'s by as much, and narrowed the astatides' gaps by up to 0.9 eV.", "The ground state's two gaps alone don't show whether spin–orbit coupling has inverted the bands.", "The gap in r²SCAN+rVV10 is typically 20 to 30% too narrow, by our tests.", "With spin–orbit coupling a gap in r²SCAN+rVV10 is usually too narrow, unless the bands are inverted, so it needn't be nearer the real one than the gap without."], "caution": "Some of these results are doubtful; see the notes after them.", "values": {"electron_mass_mₑ": 0.37, "electron_density_of_states_mass_mₑ": 0.36, "effective_density_of_conduction_states_at_300_K_per_cm3": 5.4e+18, "conduction_bottom_at": "zone-boundary point k = (1, 0, 0)", "distance_to_the_next_conduction_band_eV": 1.16, "hole_mass_mₑ": 0.84, "hole_masses_by_direction_mₑ": {"in the ab plane": 1.1, "along c": 0.6}, "hole_density_of_states_mass_mₑ": 0.73, "effective_density_of_valence_states_at_300_K_per_cm3": 1.6e+19, "valence_top_at": "zone-boundary point k = (1, 0, 0)", "distance_to_the_next_valence_band_eV": 0.24}, "structure": {"cell": {"a": 8.449, "c": 7.834}, "sites": [["Ag", "4b", 0, 0.5, 0.25], ["Tl", "4a", 0, 0, 0.25], ["At", "8h", 0.1846, 0.6846, 0]], "relaxed_in": "r²SCAN+rVV10", "starting_structure": "a guess, made by putting other elements into another crystal's structure, with its cell estimated from like compounds, by learned potentials and a fit to DFT's volumes"}, "ground_state": {"method": "r²SCAN+rVV10", "program": "dft", "energy_above_hull_meV_per_atom": 6, "magnetic_order": "none"}, "notes_on_the_results": {"notes": ["Spin–orbit coupling may invert these bands, which would make these masses false."]}, "run_times": {"this_property": ["r²SCAN+rVV10 single point with band energies, 2 runs (8 atoms, 32 k-points): 28 s (bands at 27 k-points) and 36 s (bands at 40 k-points) on 4 vCPUs (Intel Xeon).", "r²SCAN+rVV10 single point with band energies, 4 runs (8 atoms, 32 k-points): from 20 s (bands at 137 k-points) to 40 s (bands at 320 k-points) on 16 vCPUs (Intel Xeon), summing to 2.0 min.", "BoltzTraP2, band interpolation and Boltzmann transport (8 atoms, 4 bands, 369 irreducible k-points): 11 s on 4 vCPUs (AMD EPYC).", "Together these used 37 vCPU-minutes."]}}